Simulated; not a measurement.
{"formula": "BiSiTe3", "space_group": "R-3", "property": "electric field gradients and quadrupole couplings", "method": {"name": "r²SCAN+rVV10", "program": "dft", "known_error": "In our tests on 74 crystals, 83 quadrupole couplings of various elements lay typically 10% from the measured ones, and within 25% four times in five, though small ones can be far off."}, "notes": ["The gradients are for atoms at rest. Vzz is the tensor's principal value of largest size. A coupling is the size of eQVzz/h, for the isotope's tabulated quadrupole moment Q (Stone, IAEA, INDC(NDS)-0833, 2021, and for Bi arXiv:2503.19488). The gradients are calculated with harder PAW data than usual, which can change the gradients at elements other than Bi by about a tenth.", "Spin–orbit coupling is left out, which can move the gradients at and beside Bi and Te. In our tests it moved some heavy elements' by next to nothing, and Bi's in Bi₂Se₃ by over half.", "The remaining notes are on the crystal's structure and ground state.", "The ground state's two gaps alone don't show whether spin–orbit coupling has inverted the bands.", "Without spin–orbit coupling, the gap in r²SCAN+rVV10 of a compound of Pb, Bi or Po can be far wider than the real one, as it is in PbTe and Bi₂Te₃.", "With spin–orbit coupling a gap in r²SCAN+rVV10 is usually too narrow, unless the bands are inverted, so it needn't be nearer the real one than the gap without."], "values": {"sites": {"Bi": {"Vzz_1e21_V_per_m2": 8.02, "asymmetry": 0.0, "Vzz_axis": "along c", "isotope": "209Bi", "quadrupole_coupling_size_MHz": 81.9, "highest_NQR_line_MHz": 13.6}, "Si": {"Vzz_1e21_V_per_m2": -2.67, "asymmetry": 0.0}, "Te": {"Vzz_1e21_V_per_m2": 31.1, "asymmetry": 0.24}}}, "structure": {"cell": {"a": 7.302, "c": 21.84}, "sites": [["Bi", "6c", 0, 0, 0.1671], ["Si", "6c", 0, 0, 0.4471], ["Te", "18f", 0.002, 0.3272, 0.591]], "relaxed_in": "r²SCAN+rVV10", "starting_structure": "a calculated one from the Open Quantum Materials Database"}, "ground_state": {"method": "r²SCAN+rVV10", "program": "dft", "energy_above_hull_meV_per_atom": 0, "magnetic_order": "none"}, "notes_on_the_results": {"notes": ["By Löwdin's projections, Bi's p orbital along the axis of Vzz holds 0.83 electrons, and the two across it 0.88 each on average. These counts move charge from anions to cations, so they compare only between sites with like neighbours, and to about 0.03 electron. In our tests an imbalance of under 0.2 electron followed the gradient poorly."]}, "run_times": {"this_property": ["r²SCAN+rVV10 single point with electric field gradients (10 atoms, 5×5×5 k-mesh, 800 eV cutoff): 53 s on 4 vCPUs (AMD EPYC).", "r²SCAN+rVV10 single point (10 atoms, 5×5×5 k-mesh): 27 s on 4 vCPUs (AMD EPYC).", "Together these used 5.3 vCPU-minutes."]}}